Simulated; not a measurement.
{"formula": "Eu2BiInO7", "space_group": "Imma", "property": "magnetic ground state among collinear orders", "method": {"name": "r²SCAN", "program": "dft", "known_error": "On compounds whose moments are Eu's in our tests, it told rightly whether a magnet has a net moment or is an antiferromagnet in 40 of 65, gave a net moment to 25 of the 51 antiferromagnets, and gave moments to all 6 that have no magnetic order. Its competing phases and elements may have used any of our builds. Put on one zero, their energies agreed within 0.13 meV per atom in nine of ten, but about one magnetic run in fifty ended in another state."}, "notes": ["The moments are spins alone, and a site's is that within a sphere whose radius is about 0.4 of its atom's shortest bond.", "A label such as Eu1 counts that element's sites, in the structure's order.", "The values with spin–orbit coupling rest on a further run, with no atom moved and the spins started along c. All the others leave it out.", "r²SCAN puts Eu's filled 4f levels too high, which narrows the gap of a compound of divalent Eu or closes it, and its volume can be 5% too small. It also binds trivalent Eu too weakly, by about 0.6 eV for each Eu atom beyond its usual error, in our test against measurement.", "Beside the open 4f shell of trivalent Ce, Eu or Yb, the gap in r²SCAN usually opens at the 4f levels, and was 4 to 8 times too narrow in our tests on five oxides."], "caution": "Some of these results are doubtful; see the notes after them.", "structure": {"cell": {"a": 7.465, "b": 7.682, "c": 10.662}, "sites": [["Eu", "4a", 0, 0, 0], ["Eu", "4c", 0.25, 0.25, 0.25], ["Bi", "4b", 0, 0, 0.5], ["In", "4d", 0.25, 0.25, 0.75], ["O", "4e", 0, 0.25, 0.1282], ["O", "4e", 0, 0.25, 0.4166], ["O", "4e", 0, 0.25, 0.85], ["O", "16j", 0.21, 0.029, 0.6262]], "relaxed_in": "r²SCAN", "starting_structure": "a guess, made by putting other elements into another crystal's structure, and relaxing or resizing it with learned potentials"}, "values": {"magnetic_order": "ferromagnetic", "kind_of_order_is_decided_in_this_method": true, "net_moment_μB_per_formula_unit": 12.0, "magnetisation_T": 0.91, "site_moments_μB": {"Eu1": 6.03, "Eu2": 5.98, "O1": -0.15, "O3": -0.09, "O4": -0.04}, "with_spin_orbit": {"sizes_of_spin_moments_μB": {"Eu": 5.97}, "net_spin_moment_μB_per_formula_unit": 11.95}, "without_it_on_the_same_k_points": {"sizes_of_spin_moments_μB": {"Eu": 6.0}, "net_spin_moment_μB_per_formula_unit": 12.0}, "list_of_orders": [{"order": "parallel spins", "energy_meV_per_magnetic_atom": 0}, {"order": "spins opposed in none of the Eu2–Eu2 pairs at 3.73 Å, half of the Eu1–Eu2 pairs at 3.78 Å and none of the Eu1–Eu1 pairs at 3.84 Å", "energy_meV_per_magnetic_atom": 3.1}, {"order": "spins opposed in half of the Eu2–Eu2 pairs at 3.73 Å, 1/4 of the Eu1–Eu2 pairs at 3.78 Å and half of the Eu1–Eu1 pairs at 3.84 Å", "energy_meV_per_magnetic_atom": 3.6}, {"order": "spins opposed in all of the Eu2–Eu2 pairs at 3.73 Å, half of the Eu1–Eu2 pairs at 3.78 Å and none of the Eu1–Eu1 pairs at 3.84 Å", "energy_meV_per_magnetic_atom": 5.7}]}, "ground_state": {"method": "r²SCAN", "program": "dft", "energy_above_hull_meV_per_atom": 0}, "notes_on_the_results": {"notes": ["By their coarse meshes of k-points, the list's energies can be several meV off.", "Its Eu has a moment of about 6 μB, which marks it as trivalent, or nearly so. The real trivalent ion has no moment in its ground state, since its orbital moment, which is left out here, cancels its spin. r²SCAN also puts its one empty majority-spin 4f level at or just above the Fermi level, which closes any real gap or makes it far too narrow.", "This is the lowest state found from 11 collinear starts. The list's distances and energies, per Eu, are from rougher runs with fewer k-points, on the structure relaxed from parallel spins. With the full k-points, and relaxed only where that promised a gain, the best other state lies 3.1 meV per Eu higher. The list leaves out further states, from +4.3 up."]}}